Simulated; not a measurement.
{"formula": "WMo3Se8", "space_group": "P-6m2", "property": "phonon spectrum", "method": {"name": "harmonic phonons by finite displacements in r²SCAN+rVV10", "program": "The DFT code for the forces and phonopy 4.13 for the interpolation, with our own scripts for the force constants and sums", "known_error": "In our tests of r²SCAN on insulators without moments, the highest optical frequency at Γ, without any longitudinal shift, was typically 1.3% from the measured one (91 crystals) and the entropy at 298 K 1.2% (62), with nine in ten within about 6 and 4%, but one soft polar mode was 30% too low."}, "notes": ["The force constants are from frozen waves at 4 distinct wavevectors, on a superlattice that is at least 6 Å across. One 10.5 Å across wasn't run, since it might have passed our limits on one calculation's memory, time or number of runs.", "The LO–TO splitting is from Born charges and ε∞ found by perturbation theory with r²SCAN.", "The sums over the modes are given whether or not the crystal survives to each temperature, and leave out anharmonicity and thermal expansion.", "An instability between the calculated wavevectors could be missed, as could a weak one to a uniform strain.", "The Debye temperature is that of a Debye spectrum with the same mean frequency, and can lie far from the usual one, which rests on the sound waves.", "The dispersion's lines are in the reciprocal axes of the conventional cell, and run from Γ up to the wave that doubles the primitive cell. A point with * is interpolated, which is least sure for the lowest branches, and can make a real mode imaginary. At ζ = 0 the longitudinal modes have their shift for that direction. On a superlattice under 10 Å across, a low mode with * can be off by half or more, as one was in our test of HfVGe.", "The values leave out spin–orbit coupling."], "caution": "Some of these results are doubtful; see the notes after them.", "structure": {"cell": {"a": 3.304, "c": 26.212}, "sites": [["W", "1a", 0, 0, 0], ["Mo", "1b", 0, 0, 0.5], ["Mo", "2h", "1/3", "2/3", 0.2502], ["Se", "2g", 0, 0, 0.187], ["Se", "2g", 0, 0, 0.3135], ["Se", "2h", "1/3", "2/3", 0.0635], ["Se", "2h", "1/3", "2/3", 0.4368]], "relaxed_in": "r²SCAN+rVV10", "starting_structure": "a calculated one from the Alexandria database"}, "values": {"has_imaginary_modes": null, "highest_frequency_cm-1": 355, "optical_frequencies_at_gamma_cm-1": [16, 16, 18, 18, 24, 24, 28, 31, 42, 168, 168, 169, 169, 170, 170, 175, 175, 244, 246, 247, 247, 247, 253, 287, 287, 287, 287, 287, 287, 309, 353, 355, 355], "frequencies_at_zone_boundary_cm-1": {"A": [9, 9, 10, 10, 15, 16, 22, 22, 23, 23, 37, 40, 168, 168, 169, 169, 170, 170, 175, 175, 244, 245, 247, 247, 247, 253, 287, 287, 287, 287, 287, 287, 309, 354, 355, 355], "M": [99, 109, 110, 112, 124, 130, 135, 138, 141, 161, 163, 164, 184, 185, 185, 193, 203, 206, 208, 214, 222, 223, 223, 231, 241, 259, 265, 282, 282, 282, 295, 295, 295, 297, 297, 297], "L": [99, 109, 110, 112, 124, 130, 135, 138, 141, 161, 163, 164, 184, 185, 185, 193, 203, 205, 208, 214, 222, 223, 223, 231, 241, 259, 265, 282, 282, 282, 295, 295, 295, 297, 297, 297]}, "dispersion_cm-1": {"(ζ, 0, 0)": {"ζ = 0": [0, 0, 0, 16, 16, 18, 18, 24, 24, 28, 31, 42, 168, 168, 169, 169, 170, 170, 175, 175, 244, 246, 247, 247, 248, 253, 287, 287, 287, 287, 287, 290, 309, 353, 355, 355], "ζ = 1/4*": [69, 76, 77, 77, 79, 84, 84, 85, 101, 120, 121, 122, 176, 177, 178, 185, 194, 195, 196, 203, 225, 225, 226, 228, 245, 267, 283, 285, 285, 285, 297, 298, 299, 326, 327, 327], "ζ = 1/2": [99, 109, 110, 112, 124, 130, 135, 138, 141, 161, 163, 164, 184, 185, 185, 193, 203, 206, 208, 214, 222, 223, 223, 231, 241, 259, 265, 282, 282, 282, 295, 295, 295, 297, 297, 297]}, "(ζ, ζ, 0)": {"ζ = 0": [0, 0, 0, 16, 16, 18, 18, 24, 24, 28, 31, 42, 168, 168, 169, 169, 170, 170, 175, 175, 244, 246, 247, 247, 248, 253, 287, 287, 287, 287, 287, 290, 309, 353, 355, 355], "ζ = 1/3*": [126, 129, 138, 143, 143, 143, 154, 154, 155, 162, 163, 164, 197, 197, 197, 200, 201, 202, 204, 205, 205, 207, 210, 213, 245, 252, 267, 279, 279, 279, 290, 290, 290, 296, 296, 296], "ζ = 1/2": [99, 109, 110, 112, 124, 130, 135, 138, 141, 161, 163, 164, 184, 185, 185, 193, 203, 206, 208, 214, 222, 223, 223, 231, 241, 259, 265, 282, 282, 282, 295, 295, 295, 297, 297, 297]}, "(0, 0, ζ)": {"ζ = 0": [0, 0, 0, 16, 16, 18, 18, 24, 24, 28, 31, 42, 168, 168, 169, 169, 170, 170, 175, 175, 244, 246, 247, 247, 247, 253, 287, 287, 287, 287, 287, 287, 309, 354, 355, 355], "ζ = 1/4*": [5, 5, 8, 13, 13, 20, 20, 23, 24, 24, 35, 41, 168, 168, 169, 169, 170, 170, 175, 175, 244, 245, 247, 247, 247, 253, 287, 287, 287, 287, 287, 287, 309, 354, 355, 355], "ζ = 1/2": [9, 9, 10, 10, 15, 16, 22, 22, 23, 23, 37, 40, 168, 168, 169, 169, 170, 170, 175, 175, 244, 245, 247, 247, 247, 253, 287, 287, 287, 287, 287, 287, 309, 354, 355, 355]}}, "density_of_states": {"bin_width_cm-1": 20, "percent_of_modes": [0, 1, 2, 3, 5, 7, 9, 5, 5, 11, 12, 6, 4, 5, 19, 3, 2, 1]}, "mean_frequency_cm-1": 201, "mean_frequency_by_element_cm-1": {"W": 166, "Mo": 233, "Se": 193}, "debye_temperature_of_the_mean_frequency_K": 385, "widest_gap_cm-1": 0, "zero_point_energy_meV_per_atom": 37.3, "vibrational_free_energy_meV_per_atom": {"50 K": 37, "100 K": 34, "200 K": 19, "298 K": -6, "600 K": -126, "1000 K": -345}, "vibrational_entropy_J_per_K_mol_atoms": {"50 K": 2.3, "100 K": 8.4, "200 K": 20.4, "298 K": 29.2, "600 K": 45.8, "1000 K": 58.4}, "isochoric_heat_capacity_J_per_K_mol_atoms": {"50 K": 4.9, "100 K": 13.3, "200 K": 20.7, "298 K": 22.9, "600 K": 24.4, "1000 K": 24.7}, "isochoric_specific_heat_at_298_K_J_per_g_K": 0.249, "mean_on_site_force_constant_N_per_m": {"W": 368, "Mo": 352, "Se": 194}, "rms_displacement_along_one_axis_at_298_K_Å": null, "rms_displacement_along_one_axis_at_0_K_Å": null, "rms_displacement_by_axis_at_298_K_Å": null}, "ground_state": {"method": "r²SCAN+rVV10", "program": "dft", "energy_above_hull_meV_per_atom": 0, "magnetic_order": "none"}, "notes_on_the_results": {"notes": ["The optical frequencies at Γ are without the shift of the longitudinal modes, which takes none above the highest.", "The zone's boundary is listed only where a wave doubles the cell. The softest mode there has 53% of its kinetic energy on Se, 32% on W and 15% on Mo, and moves the atoms mostly perpendicular to c.", "The spectrum has no gap wider than 6 cm⁻¹.", "A mode at Γ or on the zone's boundary is too soft, beside the calculation's noise, to be sure of its frequency or that it's real, so the displacements are unsettled and may be far off, and the sums at 50 to 200 K are less sure than the rest.", "The remaining notes are on the crystal's structure and ground state.", "The crystal's relaxation began in space group P3m1 with 12 atoms in the primitive cell, and ended within 0.03 Å of the higher symmetry of space group P-6m2.", "At its size, the gap in r²SCAN+rVV10 is typically 20 to 40% too narrow, by our tests, and can be under half the real one."]}, "run_times": {"this_property": ["r²SCAN+rVV10 single point (12 atoms, 384 k-points): 52 s on 4 vCPUs (AMD EPYC).", "r²SCAN+rVV10 single point, 45 runs: from 42 s (12 atoms, 384 k-points) to 2.2 min (24 atoms, 192 k-points) on 16 vCPUs, summing to 67 min.", "r²SCAN DFPT permittivity and Born charges with their ground state (12 atoms, 200 k-points, further k-points of its own for the field's response): 31 s on 16 vCPUs (AMD EPYC).", "phonopy, phonon spectrum and thermal properties from given force constants (12 atoms): 2 s on 4 vCPUs (AMD EPYC).", "phonopy, phonon density of states from given force constants (12 atoms): 2 s on 4 vCPUs (AMD EPYC).", "phonopy, phonon dispersion from given force constants (12 atoms): 1 s on 4 vCPUs (AMD EPYC).", "Together these used 18 vCPU-hours."]}}